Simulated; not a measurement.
{"formula": "Na4NiTeO6", "space_group": "P-1", "property": "magnetic ordering temperature, exchange couplings and magnons", "method": {"name": "r²SCAN+U (U = 2.4 eV on Ni) fit to collinear orders' energies, with a classical Monte Carlo", "program": "The DFT code and UppASD 6.0.2", "known_error": "On oxides and fluorides with a U it was mostly too low, and came within a quarter of the measured ordering temperature for 7 of 9 in our first test but only 1 of 11 in a second, where it gave 0.1 to 2 times the measured one, and it was far too high for a ferromagnetic iodide."}, "notes": ["These values belong to the calculated collinear order, which may well not be the real one, and another order would have others.", "The couplings are from the energies of collinear orders, with the relaxed crystal held. 17 runs were made, in cells of up to 48 atoms. The k-meshes have 18 to 40 points.", "The model leaves out anisotropy, which can hold a collinear order against a small gain.", "The Curie–Weiss temperature is much rougher than an ordering temperature, and can have the wrong sign where couplings compete.", "A coupling's neighbours are the number of such pairs that an atom of its first site has, on average.", "With the same couplings, quantum spins S would have mean-field and Curie–Weiss temperatures (S + 1)/S times as large as these classical ones.", "With a U the couplings and magnons may still be too strong. Classical spins order too low, which can hide that in the temperature.", "The values leave out spin–orbit coupling.", "The remaining notes are on the crystal's structure and ground state.", "In our tests on oxides of divalent Mn or Ni, the gap in r²SCAN with a U was mostly too narrow, by up to 1.8 eV.", "r²SCAN+U can choose the wrong magnetic order, or give one to a crystal that really has none."], "caution": "Some of these results are doubtful; see the notes after them.", "structure": {"cell": {"a": 5.4, "b": 5.638, "c": 9.531, "alpha": 73.18, "beta": 89.73, "gamma": 80.6}, "sites": [["Na", "1a", 0, 0, 0], ["Na", "1f", 0.5, 0, 0.5], ["Na", "2i", 0.0072, 0.9938, 0.6568], ["Na", "2i", 0.2479, 0.4964, 0.9198], ["Na", "2i", 0.4802, 0.9944, 0.8307], ["Ni", "2i", 0.2499, 0.4973, 0.5827], ["Te", "2i", 0.2519, 0.5064, 0.2559], ["O", "2i", 0.0826, 0.287, 0.7678], ["O", "2i", 0.1272, 0.3041, 0.4441], ["O", "2i", 0.152, 0.288, 0.156], ["O", "2i", 0.3546, 0.7255, 0.08], ["O", "2i", 0.3747, 0.699, 0.3786], ["O", "2i", 0.4129, 0.7003, 0.6995]], "relaxed_in": "r²SCAN+U (U = 2.4 eV on Ni)", "starting_structure": "a measured one from the Crystallography Open Database"}, "values": {"curie_temperature_K": null, "mean_field_temperature_K": null, "curie_weiss_temperature_K": 20, "model_keeps_the_order": false, "magnon_bandwidth_meV": null, "mean_spins_with_what_they_induce_μB": {"Ni": 2.0}, "chief_couplings": [{"pair": "Ni–Ni", "distance_Å": 3.12, "neighbours": 2, "J_meV": 2.61}, {"pair": "Ni–Ni", "distance_Å": 5.4, "neighbours": 2, "J_meV": 0.01}, {"pair": "Ni–Ni", "distance_Å": 5.64, "neighbours": 3, "J_meV": 0.0}, {"pair": "Ni–Ni", "distance_Å": 6.43, "neighbours": 1, "J_meV": -0.04}]}, "ground_state": {"method": "r²SCAN+U", "program": "dft", "energy_above_hull_meV_per_atom": 0, "magnetic_order": "ferromagnetic", "kind_of_order_is_decided_in_this_method": false}, "notes_on_the_results": {"notes": ["They are fitted to E = −Σ J e·e over pairs of unit vectors, so a positive J favours parallel spins. There are 8 couplings, out to 8.4 Å, which take in those of longer bonds. Of the couplings, 2 are too small to tell from none, and taken as none. The fit has no separate term for 2 bonds within that reach. The fit misses the energies by 0.00 meV per spin, where those energies span 5.3 meV per spin.", "All of one atom's couplings add up to: Ni +5.21 meV.", "Cooled in UppASD, the model ends in a spiral or canted state, 0.03 meV per spin below this order. That gain is 1.2% of the cooled state's energy. In that state the Ni–Ni pairs at 5.64 Å that are parallel in this order have a mean cosine of −1.00, and the Ni–Ni pairs at 6.43 Å that are parallel in this order have a mean cosine of −1.00.", "In a classical Monte Carlo (UppASD) the cooled state orders at 1.6 K, against 20 K in mean field. Since that state isn't the collinear order that was calculated, neither of its temperatures is given as a value. Its couplings of over a twentieth of the strongest join the spins only into chains. The Monte Carlo's figure then rests on what little holds the order together, and on the shape of the sample that was simulated, so it isn't given as a value. Whether and where the real crystal orders would also depend on quantum fluctuations and on the anisotropy, which is left out.", "The remaining notes are on the crystal's structure and ground state.", "The magnetic order is undecided, since the lowest states are too close to rank with confidence.", "The gap depends on the order: in r²SCAN+U and on the same k-points, another state, with opposed spins and no net moment, has a gap that is 0.07 eV wider."]}, "run_times": {"this_property": ["r²SCAN+U single point, 17 runs (spin-polarised): from 13 s (24 atoms, 40 k-points) to 39 s (48 atoms, 24 k-points) on 16 vCPUs (AMD EPYC), summing to 6.5 min.", "UppASD, classical Heisenberg Monte Carlo temperature scan with the model's ground state (2 spins and 8 couplings per cell, supercells of some thousands of spins): 30 s on 16 vCPUs (AMD EPYC).", "Together these used 1.9 vCPU-hours."]}}